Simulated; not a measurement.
{"formula": "PtAg6Au5", "space_group": "Immm", "property": "Bader charges", "method": {"name": "r²SCAN, with Bader's analysis of the density", "program": "our DFT code", "known_error": "In our tests on over 100 crystals, our DFT code's and VASP's mean charges of an element differed by 0.01 e in the median, and by about 0.3 e at most, in perchlorates, where our DFT code's match a calculation with all the electrons."}, "notes": ["A Bader charge is not an oxidation state: in a salt it's usually smaller, and in an alloy it also counts how the atoms share the space.", "Our own script averages the atoms' charges, and gives any maximum of the density on a bond between two like atoms of a non-metal or metalloid to those atoms.", "Electrons between the atoms, as in an electride, count as an atom's unless the density has a maximum there.", "The values leave out spin–orbit coupling."], "structure": {"cell": {"a": 4.06, "b": 8.333, "c": 12.135}, "sites": [["Pt", "2a", 0, 0, 0], ["Ag", "4h", 0, 0.2523, 0.5], ["Ag", "8l", 0, 0.2486, 0.1657], ["Au", "2d", 0.5, 0, 0.5], ["Au", "4i", 0, 0, 0.3329], ["Au", "4j", 0.5, 0, 0.1645]], "relaxed_in": "r²SCAN", "starting_structure": "a calculated one from the Alexandria database"}, "values": {"mean_charges_e": {"Pt": -0.34, "Ag": 0.23, "Au": -0.2}, "mean_basin_volumes_Å3": {"Pt": 18.8, "Ag": 15.5, "Au": 18.7}}, "ground_state": {"method": "r²SCAN", "program": "our DFT code", "energy_above_hull_meV_per_atom": 5, "magnetic_order": "none"}, "run_times": {"this_property": ["Our DFT code, r²SCAN single point with Bader charges (12 atoms, 432 k-points): 51 s on 4 vCPUs (AMD EPYC)."]}}